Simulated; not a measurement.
{"step": "Si3H8* → SiH3SiH2SiH2* + H*", "covered_by": "(Cp)*, 7 in the cell, or 3.9 a nm²", "abbreviations": {"Cp": "cyclopentadienyl, C5H5"}, "face": "C54-TiSi₂(111)", "about": "Part of a network of reactions for the thermal atomic layer deposition of TiSi2 on itself. The slab was cut from the crystal at rev-vdW-DF2's lattice (a = 4.805, b = 8.267, c = 8.541 Å), and is 6.9 Å thick, with its lowest 42% of atoms held and Si outermost. In rev-vdW-DF2 it had the lowest surface energy of 26 endings of 9 low-index faces that aren't polar, each in its smallest cell, at chemical potentials midway between those of the film's equilibria with its two neighbouring solids. In rev-vdW-DF2's tests of this slab with Cl, CO and an adatom, a finer k-mesh than the energies' moved an energy of adsorption by up to 0.01 eV (1.1%), a wider cell (where the site was the same) by 0.006 eV (0.5%), and more held layers by 0.04 eV (3.5%), where the percentages are of those energies' mean size. The film is taken to be this form of the crystal, though it may grow in another, or be amorphous.", "method": "Plane-wave PAW DFT in our DFT code. rev-vdW-DF2 made the structures and vibrations, from starts that learned potentials proposed, and r²SCAN+rVV10, optB88-vdW and RPBE are single points on those structures. optB88-vdW is close kin to rev-vdW-DF2, so their agreement shows little. RPBE has no dispersion, so it binds large fragments too weakly, to the slab and to each other. A star marks what is adsorbed. Energies are electronic, with no zero-point energy unless they say so. PET-MAD ran with D3 dispersion. The slab is Ti32Si64, with its lowest 40 atoms held, in a cell of 1.82 nm² by 27.5 Å, with a dipole correction. Its k-mesh is 2×2 shifted for structures and 2×2 shifted for energies, which are extrapolated from a Gaussian smearing of 0.2 eV. Each energy had a search for lower electronic states. rev-vdW-DF2's also tested for a magnet, and the other methods have spin only where it found one. In a bond or a structure the slab's atoms are marked (s) and the layer's (l), and z is from the slab's highest atom under the layer alone. Atoms count as bonded within 1.22 times the sum of their covalent radii plus 0.1 Å, and hollows of different stacking aren't told apart. Wavenumbers are with the slab held still, so by the reduced mass the stretch of a bond to one of its atoms is too low, by up to about half where that atom is much the lighter. The layer is held still too, so the stretch of a heavy atom's bond to one of its light atoms can be several times too low. The layer's copies are spectators, and whatever the equation names is added to them. Every structure has that same count, which stay whole on the slab but are arranged anew, and its energy is taken against the layer alone, as its own search arranged it, which needn't be the lowest way. What is added can squeeze the spectators into the rest of a small cell, which can cost more than on a wide face at this coverage. Only a metal atom that is added, bare or in a complex, may bond to spectators, and not if one of its ligands is their like. Any other bond to one counts as another species, and so as another step. Whether such a layer would form, or last at a process's temperature, isn't tested here. Each reactant and product is at its lowest found, in a cell of its own with the whole layer. But Si3H8* was sought by landing the free molecule, so a lower form may lie behind a barrier. A path may pass through such a form, and the values still count from the given one.", "the_layer_alone_in_rev-vdW-DF2": {"copies_by_their_bonds": {"C to 1 Si": 6, "C to 1 Si and 1 Ti; H to 1 Ti": 1}}, "search": "The learned potential PET-MAD began 18 scans and 40 guesses with the bonds half made, tried tops in 96 further arrangements of the spectators, and refined the lowest. DFT tried 2 of its lowest paths, and a lower one may exist. Moves between sites, of the spectators too, are taken to be faster than the step.", "known_errors": ["Against 15 barriers of small molecules on Ru, Rh, Ir and NiAl, derived from measurements (three are those of functionals that match molecular beams, one of them RPBE), the mean absolute error was 0.41 eV (46% of the mean size) in rev-vdW-DF2, 0.50 (55%) in r²SCAN+rVV10, 0.35 (39%) in optB88-vdW and 0.16 (18%) in RPBE. On average rev-vdW-DF2 put the 7 from the gas 0.56 eV (77%) too low, the 5 splittings on the surface 0.29 eV (31%) too low and the 3 recombinations 0.28 eV (22%) too high. In rev-vdW-DF2, 29 differences between them of over 0.2 eV (0.87 on average) were 58% off, and 86% had the right sign. So rev-vdW-DF2 missed our pass mark (0.2 eV and 25%, with differences under 50% off and 85% right in sign). RPBE met it. Trends between faces are barely tested. No measured case had a halogen, a precursor or a large ligand, or was on Mo or a silicide.", "That check is of clean faces. Among spectators only two values were checked, water's binding among O on Ru and CO's barrier to burning among O on Rh (with 0.44 of a layer, against the measured 0.5), and the mean absolute error was 0.18 eV (20% of the mean size) in rev-vdW-DF2, 0.33 (37%) in r²SCAN+rVV10, 0.18 (21%) in optB88-vdW and 0.27 (30%) in RPBE. These are too few for a pass.", "A lower arrangement may exist. A fragment that is no step's reactant has seldom had such a start.", "Of 161 random states and tops on covered faces, a search twice as long from another seed found one lower by over 0.1 eV for 29 (18%), by 1.12 eV at most, and only a higher one for 25. It found one for 1 of the 2 that had none.", "In 14 random cases with no spin in the narrower cells, VASP's r²SCAN+rVV10 gave the saddles' heights over their two ends within 0.008 eV of this program's on average (1.0% of their mean size), and 0.04 eV at worst."], "outcome": "The top is a saddle that was converged on DFT's forces, with a negative curvature along its mode. DFT relaxations from its two sides gave the structures before and after it. Those could stop at 0.05 eV/Å, so either may be a shelf and no true minimum.", "top_above_the_reactants_eV": {"covered": {"rev-vdW-DF2": 1.7, "r²SCAN+rVV10": 1.81, "optB88-vdW": 1.79, "RPBE": 2.7, "range": "1.00 eV, 50% of their mean size (0.11 eV without RPBE)"}, "clean": {"rev-vdW-DF2": 0.17, "r²SCAN+rVV10": 0.17, "optB88-vdW": 0.28, "RPBE": 0.12}}, "top_above_the_free_molecule_eV": {"covered": {"rev-vdW-DF2": 1.25, "r²SCAN+rVV10": 1.35, "optB88-vdW": 1.16, "RPBE": 3.03, "range": "1.87 eV, 110% of their mean size (0.19 eV without RPBE)", "signs": "agree"}, "clean": {"rev-vdW-DF2": -0.63, "r²SCAN+rVV10": -0.65, "optB88-vdW": -0.43, "RPBE": 0.55}}, "top_above_the_products_eV": {"covered": {"rev-vdW-DF2": 1.59, "r²SCAN+rVV10": 1.74, "optB88-vdW": 1.58, "RPBE": 2.07, "range": "0.49 eV, 28% of their mean size (0.16 eV without RPBE)"}, "clean": {"rev-vdW-DF2": 0.59, "r²SCAN+rVV10": 0.64, "optB88-vdW": 0.62, "RPBE": 0.45}}, "reaction_energy_eV": {"covered": {"rev-vdW-DF2": 0.11, "r²SCAN+rVV10": 0.07, "optB88-vdW": 0.21, "RPBE": 0.63, "range": "0.56 eV, 220% of their mean size (0.14 eV without RPBE)", "signs": "agree"}, "clean": {"rev-vdW-DF2": -0.41, "r²SCAN+rVV10": -0.47, "optB88-vdW": -0.34, "RPBE": -0.32}}, "rise_of_the_top_from_the_clean_face_eV": {"rev-vdW-DF2": 1.88, "r²SCAN+rVV10": 2.01, "optB88-vdW": 1.59, "RPBE": 2.48, "range": "0.89 eV, 45% of their mean size (0.42 eV without RPBE)", "signs": "agree"}, "rates": {"about": "By transition-state theory, at kT/h over the highest in free energy of the top and the two sides, with no tunnelling, diffusion or count of equivalent paths. Where two fragments meet, a constant is per site, and is to be multiplied by both coverages. The adsorbate's atoms vibrate harmonically on a rigid slab, with imaginary modes and those under 50 cm⁻¹ raised to that, which understates the entropy of what is loosely bound. They leave out the layer's own vibrations and the entropy of its arrangements.", "°C": [200, 300, 400], "forward": {"rev-vdW-DF2_zero_point_change_to_the_top_eV": -0.07, "rev-vdW-DF2_prefactor_over_the_top_at_300_°C_per_s": "4.4e+11", "log10_rate_constant_per_s": {"rev-vdW-DF2": [-5.7, -2.7, -0.5], "r²SCAN+rVV10": [-6.9, -3.7, -1.4], "optB88-vdW": [-6.7, -3.5, -1.2], "RPBE": [-16.3, -11.4, -8.0], "range": [10.6, 8.7, 7.5], "range_without_RPBE": [1.2, 1.0, 0.9]}}, "backward": {"rev-vdW-DF2_zero_point_change_to_the_top_eV": -0.07, "rev-vdW-DF2_prefactor_over_the_top_at_300_°C_per_s": "1.9e+13", "log10_rate_constant_per_s": {"rev-vdW-DF2": [-3.0, -0.1, 2.0], "r²SCAN+rVV10": [-4.6, -1.4, 0.8], "optB88-vdW": [-2.8, 0.0, 2.1], "RPBE": [-8.1, -4.3, -1.6], "range": [5.3, 4.3, 3.7], "range_without_RPBE": [1.8, 1.4, 1.3]}}, "from_the_gas": {"about": "Of an ideal gas that is trapped at every collision, and then either leaves or takes this step, on 15 sites a nm². It assumes a free way to where the path begins, which may be a ready hole in the layer, so the real chance may be orders of magnitude lower.", "collisions_per_site_and_s_at_10_Pa": [8400.0, 7600.0, 7000.0], "log10_chance_per_collision_if_the_way_in_is_free": {"rev-vdW-DF2": [-18.2, -15.8, -14.1], "r²SCAN+rVV10": [-19.3, -16.7, -14.9], "optB88-vdW": [-17.3, -15.0, -13.4], "RPBE": [-37.2, -31.5, -27.4], "range": [19.9, 16.5, 14.0], "range_without_RPBE": [2.0, 1.7, 1.5]}}}, "in_rev-vdW-DF2": {"apart": {"Si3H8*": "it lies clear of the slab", "H*": "H to 1 Si and 1 Ti", "SiH3SiH2SiH2*": "Si to 1 Si and 1 Ti; H to 1 Ti"}, "along_the_path": {"before": {"eV_against_the_top_on_the_structures_mesh": -0.22, "parting_Si1–H4_Å": 1.5, "bonded": "it lies clear of the slab"}, "top": {"eV_against_the_top_on_the_structures_mesh": 0.0, "parting_Si1–H4_Å": 1.69, "bonded": "Si to 1 Si and 1 Ti; H to 1 Ti"}, "after": {"eV_against_the_top_on_the_structures_mesh": -0.08, "parting_Si1–H4_Å": 2.17, "bonded": "Si to 1 Si and 1 Ti; H to 1 Si and 1 Ti"}}, "at_the_top": {"bonds_to_the_slab_Å": {"Si1–Ti(s)": [2.89], "Si1–Si(s)": [2.91], "H4–Ti(s)": [1.89]}, "own_bonds_Å": {"Si1–H2": 1.52, "Si1–H3": 1.5, "Si1–H4": 1.69, "Si1–Si5": 2.36, "Si5–H6": 1.5, "Si5–H7": 1.49, "Si5–Si8": 2.35, "Si8–H9": 1.49, "Si8–H10": 1.49, "Si8–H11": 1.49}, "bader_charge_e": -0.24, "bader_charges_e": {"Si1": 1.6, "Si5": 1.24, "Si8": 1.94}, "work_function_eV": {"the_layer_alone": 4.3, "with_it": 4.3}, "wavenumbers_cm-1": "118i 37 53 72 93 105 134 155 304 351 369 423 432 467 476 575 641 672 717 789 844 880 891 914 915 1328 1990 2119 2124 2146 2155 2163 2192", "to_the_nearest_spectators_Å": ["H7–H(l) 2.08", "H3–H(l) 2.16", "H10–H(l) 2.38"], "structure_Å": "Si1 0.00 0.00 1.66; H2 1.44 0.44 1.86; H3 -0.82 1.17 2.10; H4 -0.07 -1.08 0.36; Si5 0.02 -1.57 3.42; H6 0.89 -2.73 3.04; H7 -1.30 -2.11 3.85; Si8 0.98 -0.40 5.21; H9 1.18 -1.28 6.41; H10 2.31 0.16 4.80; H11 0.09 0.74 5.59; Ti(s) -0.47 -0.07 -1.19; Si(s) 1.74 1.16 -0.37; H(l) -3.09 -3.13 4.16; H(l) -2.73 1.93 1.44; H(l) 4.54 0.87 4.39"}}, "notes": ["Si3H8* is bound differently on the clean face (Si to 1 Si and 1 Ti; H to 1 Si and 1 Ti; H to 1 Ti), so the two faces' values are of unlike states.", "Some of the clean face's values are from a cell of another width.", "In RPBE the reactant lies above the free molecule at this structure, so barriers and rates from that state mean little there."], "doubts": ["Some of these results are doubtful; see the notes after them."], "notes_on_the_results": {"doubts": ["On PET-MAD 17 of 56 starts of Si3H8* broke up, so it may split where it reaches the slab, as most of those starts put it in a ready hole in the layer. Its state is only the lowest that stayed whole.", "In rev-vdW-DF2 2 of 5 starts of Si3H8* on the clean face didn't stay as they were. The lowest of those became SiH3SiHSiH3* + H*, 0.03 eV above the given state, which may be short-lived.", "On PET-MAD 20 of 112 starts of Si3H8* on the clean face broke up, so it may split as it lands. Its state is only the lowest that stayed whole.", "In rev-vdW-DF2 1 of 4 starts of SiH3SiH2SiH2* didn't stay as they were. The lowest of those moved an atom of the surface by 1.8 Å, 0.32 eV above the given state.", "In rev-vdW-DF2 the minimum just after the top is shallow, and lies about 1.51 eV above the products' own states. The way on from there wasn't followed, so the barrier may be too low."]}, "run_times": ["a search for a fragment's layers with the learned potential PET-MAD (216 atoms): 9,488 s on 16 vCPUs (AMD EPYC).", "anneals by molecular dynamics, and relaxations with a learned potential, and not DFT (166 atoms): 108 s on one shared H100.", "relaxations with a learned potential, and not DFT (166 atoms): 3 s on one shared H100.", "rev-vdW-DF2 relaxation of a slab in our DFT code, 4 runs (166 atoms): 396 to 634 s each on 16 vCPUs (AMD EPYC).", "rev-vdW-DF2 single point on a slab in our DFT code, with a search for lower electronic states, 4 runs (166 to 177 atoms): 188 to 326 s each on 16 vCPUs (AMD EPYC, Intel Xeon).", "a search for a fragment's poses with the learned potential PET-MAD (107 atoms): 1,375 s on 16 vCPUs (AMD EPYC).", "a search for a step's saddles with the learned potential PET-MAD, 2 runs (107 to 177 atoms): 573 to 3,835 s each on 16 vCPUs (AMD EPYC).", "a search for a fragment's poses among spectators with the learned potential PET-MAD (177 atoms): 2,120 s on 16 vCPUs (Intel Xeon).", "rev-vdW-DF2 search for a saddle and its ends in our DFT code, with the learned potential PET-MAD choosing the steps (177 atoms): 2,422 s on 16 vCPUs (Intel Xeon).", "r²SCAN+rVV10 single point on a slab in our DFT code, with a search for lower electronic states, 2 runs (166 to 177 atoms): 153 to 461 s each on 16 vCPUs (AMD EPYC, Intel Xeon).", "optB88-vdW single point on a slab in our DFT code, with a search for lower electronic states, 2 runs (166 to 177 atoms): 58 to 63 s each on 16 vCPUs (AMD EPYC, Intel Xeon).", "RPBE single point on a slab in our DFT code, with a search for lower electronic states, 2 runs (166 to 177 atoms): 38 to 63 s each on 16 vCPUs (AMD EPYC, Intel Xeon).", "rev-vdW-DF2 force constants of an adsorbate by finite differences in our DFT code, 2 runs (177 atoms): 711 to 1,217 s each on 16 vCPUs (AMD EPYC, Intel Xeon)."]}